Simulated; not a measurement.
{"formula": "PuAsOSe2", "space_group": "Pccm", "property": "Bader charges", "method": {"name": "r²SCAN, with Bader's analysis of the density", "program": "our DFT code", "known_error": "In our tests on over 100 crystals, our DFT code's and VASP's mean charges of an element differed by 0.01 e in the median, and by about 0.3 e at most, in perchlorates, where our DFT code's match a calculation with all the electrons."}, "notes": ["Sites are numbered by element in the order of the structure's list, and are given only where an element's atoms differ by 0.05 e or more.", "A Bader charge is not an oxidation state: in a salt it's usually smaller, and in an alloy it also counts how the atoms share the space.", "Our own script averages the atoms' charges, and gives any maximum of the density on a bond between two like atoms of a non-metal or metalloid to those atoms.", "Electrons between the atoms, as in an electride, count as an atom's unless the density has a maximum there.", "The values leave out spin–orbit coupling.", "The remaining notes are on the crystal's structure and ground state.", "A partly filled 5f shell has several states in r²SCAN, and a calculation can end in one that is up to 0.1 eV per atom above the lowest, with another gap and another ranking of the magnetic orders. An order of the 5f electrons can distort a crystal far more here than it really does: in our tests it strained a cubic one by 3.5%.", "r²SCAN puts the filled 5f levels of plutonium too high and the empty ones too low, which can close a gap, and then makes its magnetic order unreliable.", "r²SCAN can give a metal moments that are too large, or that the real one lacks, and can choose the wrong order."], "caution": "The crystal's structure or ground state is in some doubt; see the notes after the results.", "values": {"mean_charges_e": {"Pu": 2.09, "As": 0.53, "O": -1.29, "Se": -0.66}, "charges_of_unlike_sites_e": {"Se1": -0.89, "Se2": -0.44}, "mean_basin_volumes_Å3": {"Pu": 18.4, "As": 20.5, "O": 11.4, "Se": 28.2}}, "structure": {"cell": {"a": 5.631, "b": 13.526, "c": 5.608}, "sites": [["Pu", "4q", 0.2491, 0.0917, 0], ["As", "4q", 0.2936, 0.6283, 0], ["O", "2e", 0, 0, 0.25], ["O", "2f", 0.5, 0, 0.25], ["Se", "4q", 0.2522, 0.8075, 0], ["Se", "4q", 0.2843, 0.381, 0]], "relaxed_in": "r²SCAN", "starting_structure": "a calculated one from the Alexandria database"}, "ground_state": {"method": "r²SCAN", "program": "our DFT code", "energy_above_hull_meV_per_atom": 38, "magnetic_order": "ferromagnetic", "kind_of_order_is_decided_in_this_method": false}, "notes_on_the_results": {"notes": ["The remaining notes are on the crystal's structure and ground state.", "The crystal's relaxation began in space group P4/nmm with 10 atoms in the primitive cell, and didn't keep that symmetry.", "The ground state's moments on plutonium are the spins alone, without the orbital moments that spin–orbit coupling brings. The real moments on plutonium, and their order, may be quite different, or they may vanish.", "The magnetic order is undecided, since an order that lay near or below parallel spins in rougher runs has no final run on this structure."]}, "run_times": {"this_property": ["Our DFT code, r²SCAN single point with Bader charges (40 atoms, 128 k-points, spin-polarised): 15 min on 16 vCPUs (Intel Xeon)."]}}